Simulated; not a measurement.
{"formula": "TiSnSe2", "space_group": "R-3m", "property": "optical response and colour of a metal", "method": {"name": "r²SCAN", "program": "dft", "known_error": "In our tests on 21 metals, its reflectance near 633 nm missed the measured one by 4 percentage points in the median, but by 19 to 28 in copper, TiN and AuAl₂, and in an earlier test by 38 in VN."}, "notes": ["The spectrum is that of independent particles, without local fields or spin–orbit coupling. The free electrons' damping isn't calculated, but taken as 0.1 eV. The transitions between bands are smeared by 0.1 eV, and their lifetimes, which would smooth peaks and dips, are left out.", "These are the figures of the magnetic order that is given, and can change much with that order. The plasma energy and colour can be far off if the moments are false.", "The lowest plasmon is taken as the first energy at which ε₁ rises through zero with an ε₂ under 2, or under 5 if that zero is sharp. The strongest peak of energy loss can lie far higher.", "The remaining notes are on the crystal's structure and ground state.", "Without a U, r²SCAN can turn an insulating sulfide or selenide with moments into a metal, as r²SCAN did GaV₄S₈ in our tests, though most such metals had no gap in HSE06 either."], "caution": "The crystal's structure or ground state is in some doubt; see the notes after the results.", "values": {"unscreened_plasma_energy_of_free_electrons_eV": 4.11, "least_unscreened_plasma_energy_over_polarisations_eV": 1.72, "polarisation_of_plasmon_and_onset": "across c", "lowest_plasmon_eV": 6.95, "interband_onset_eV": null, "reflectance_percent": {"450 nm": 38, "550 nm": 53, "633 nm": 52, "650 nm": 50}, "permittivity_at_633_nm": {"ε1": -0.95, "ε2": 13}, "dip_in_reflectance": {"wavelength_nm": 700, "reflectance_percent": 48}, "interband_ε2": {"0.5 eV": 70, "0.75 eV": 27, "1 eV": 16, "1.25 eV": 17, "1.5 eV": 13, "2 eV": 12, "3 eV": 7.8, "5 eV": 7.4}, "plasmonic_quality_−ε1/ε2_at_633_nm": 0.07, "colour_CIELAB": {"L*": 77, "a*": -4, "b*": 14, "C*": 14}, "sunlight_absorbed_by_an_opaque_piece_percent": 46, "daylight_through_a_10_nm_film_percent": 36, "width_of_hyperbolic_range_eV": 0.0, "absorption_of_a_small_sphere_in_water_um2_per_um3": {"400 to 700 nm": 23, "700 to 1350 nm": 7.2}, "mean_interband_ε2_from_800_to_2500_nm": 25}, "structure": {"cell": {"a": 3.531, "c": 26.896}, "sites": [["Ti", "3a", 0, 0, 0], ["Sn", "3b", 0, 0, 0.5], ["Se", "6c", 0, 0, 0.3905]], "relaxed_in": "r²SCAN", "starting_structure": "a calculated one from the Alexandria database"}, "ground_state": {"method": "r²SCAN", "program": "dft", "energy_above_hull_meV_per_atom": 71, "magnetic_order": "antiferromagnetic", "kind_of_order_is_decided_in_this_method": false}, "notes_on_the_results": {"notes": ["A reflectance is a flat surface's at normal incidence, and the colour is that of its mirror reflection in daylight. They and ε are means over polarisations. The film is free-standing, and the sunlight is AM1.5G. The sphere is far smaller than the wavelength, and a value for a range is a mean over photon energy. The dip is the lowest clear local minimum from 390 to 750 nm, and its place is only rough.", "The crystal is so anisotropic that the film is calculated from the whole tensor of ε, and not from its mean. The film's value is the daylight that passes through flat grains which are much wider than the wavelength, averaged over all their orientations, for unpolarised light that falls face on. A single crystal 10 nm thick would pass 33 to 40%, depending on its orientation. A film whose grains are far smaller than its thickness would pass 37%, by Bruggeman's effective medium. We haven't tested either model of the grains against a measured film, and grains of a size between them can give a value outside both.", "The free electrons' plasma energy is 4.11 eV (4.9 across c and 1.7 along c). The plasmon is given for light polarised across c, where the crystal conducts best. That polarisation's ε₁ first rises through zero at 3.22 eV, but with an ε₂ of 6.6 that is too damped to count as a plasmon. The lowest zero that is sharp, or has little loss, is the plasmon at 6.95 eV. By axis, the lowest plasmons are: 6.95 eV (a zero at 3.22 eV is too damped) across c and none under 8 eV (a zero at 0.19 eV is too damped) along c.", "Up to 8 eV, the mean ε₂ of the transitions between bands has local peaks of 71 at 0.4 eV and 11 at 4.0 eV. For light polarised across c, the ε₂ of the transitions between bands is already over 1 at 0.3 eV, the lowest energy that is looked at, so no onset is given. A clear window, in which it stays under 1 just above the plasmon, is looked for only where the plasmon lies under 5 eV.", "At 633 nm, by axis, ε is −7.1 + 16i across c and 11 + 7.4i along c. Depending on the polarisation, it reflects 60% across c and 35% along c, a contrast of 26 points by the unrounded values.", "Between 0.5 and 5 eV, a small sphere of it in water absorbs with its most prominent peak at 2.60 eV, where its cross-section for each volume is 34 μm² per μm³ and ε is −2.6 + 5.8i for the polarisation that absorbs most. By 5 eV that cross-section has risen further, to 76. The sphere's plasmon needs ε₁ near −3.5 and a small ε₂.", "From 0.95 eV to 3.22 eV, ε₁ is negative for one polarisation and positive for another, and that is the widest of several such stretches. But to count as hyperbolic it has to be larger in size than ε₂ in both, and no such range is 0.05 eV wide. Within that stretch it comes nearest at 2.24 eV, where ε is −7.3 + 8.7i across c and 11 + 8.7i along c.", "The remaining notes are on the crystal's structure and ground state.", "The magnetic order is undecided, since the lowest states are too close to rank with confidence. DFT often gives a metal weak moments that the real one lacks, so this one's may not be real."]}, "run_times": {"this_property": ["r²SCAN single point with independent-particle optics (8 atoms, 1,323 k-points, 125 bands, k·p interpolation between the k-points, spin-polarised): 90 s on 16 vCPUs (AMD EPYC)."]}}